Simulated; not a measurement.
{"formula": "Sc6Au2CO", "space_group": "Fm-3m", "property": "electric field gradients and quadrupole couplings", "method": {"name": "r²SCAN", "program": "dft", "known_error": "In our tests on 74 crystals, none a known magnet or with a U, 83 quadrupole couplings lay typically 10% from the measured ones, but small ones can be far off, and in four salts with nearly degenerate d orbitals Fe's Mössbauer splittings were mostly 1.6 to 3 times too large."}, "notes": ["The gradients are for atoms at rest. Vzz is the tensor's principal value of largest size. A coupling is the size of eQVzz/h, for the isotope's tabulated quadrupole moment Q (Stone, IAEA, INDC(NDS)-0833, 2021).", "Spin–orbit coupling is left out, which can move the gradients at and beside Au. In our tests it moved some heavy elements' by next to nothing, and Bi's in Bi₂Se₃ by over half.", "The gradients are those of the magnetic state, whose order, uneven filling of the orbitals or slight distortion can give a site a gradient or an asymmetry that the structure's symmetry forbids. Where it makes a site's atoms differ, the largest is given. An NQR line leaves out the hyperfine field of that order, which would split it."], "caution": "The crystal's structure or ground state is in some doubt; see the notes after the results.", "values": {"sites": {"Sc": {"Vzz_1e21_V_per_m2": -5.65, "asymmetry": 0.0, "Vzz_axis": "along ⟨100⟩ (along its bonds to C and O)", "isotope": "45Sc", "quadrupole_coupling_size_MHz": 30.0, "highest_NQR_line_MHz": 6.44}, "Au": {"Vzz_1e21_V_per_m2": 0.0}, "C": {"Vzz_1e21_V_per_m2": 0.0}, "O": {"Vzz_1e21_V_per_m2": 0.0}}}, "structure": {"cell": {"a": 8.828}, "sites": [["Sc", "24e", 0.2481, 0, 0], ["Au", "8c", 0.25, 0.25, 0.25], ["C", "4a", 0, 0, 0], ["O", "4b", 0.5, 0.5, 0.5]], "relaxed_in": "r²SCAN", "starting_structure": "a calculated one from the Alexandria database"}, "ground_state": {"method": "r²SCAN", "program": "dft", "energy_above_hull_meV_per_atom": 40, "magnetic_order": "ferromagnetic", "kind_of_order_is_decided_in_this_method": false}, "notes_on_the_results": {"notes": ["Among the atoms of Sc, Vzz lies along 3 different directions.", "The remaining notes are on the crystal's structure and ground state.", "The magnetic order is undecided, since a rougher run with opposed spins, which are slight within the atomic spheres, ended near or below parallel spins and wasn't followed up. DFT often gives a metal weak moments that the real one lacks, so this one's may not be real."]}, "run_times": {"this_property": ["r²SCAN single point with electric field gradients (10 atoms, 13×13×13 k-mesh, spin-polarised): 25 s on 16 vCPUs (AMD EPYC).", "r²SCAN single point with electric field gradients (10 atoms, 10×10×10 k-mesh, spin-polarised): 51 s on 4 vCPUs (AMD EPYC).", "Together these used 10 vCPU-minutes."]}}